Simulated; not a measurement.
{"formula": "RbCaNpCl6", "space_group": "P-31c", "property": "Mössbauer parameters", "of": {"nucleus": "237Np"}, "method": {"name": "r²SCAN", "program": "dft", "known_error": "In our tests its isomer shifts missed 6 measured ones by 6 mm/s on average, of a range of 92."}, "notes": ["The parameters are for atoms at rest. They are calculated with harder PAW data than usual. Velocities are for the γ ray of 59.54 keV. They are calculated without the U, on the structure and in the magnetic order that r²SCAN+U gave. The coupling is eQVzz, for the ground level's tabulated quadrupole moment Q of +3886 mb (Stone, IAEA, INDC(NDS)-0833, 2021).", "The isomer shift is against NpAl₂, from the density at the nucleus by a straight line that is fitted to the measured shifts of 6 sites. So few sites, of which only one is in a metal, make the known error itself unsure. The one of Np(VI) was missed by 16 mm/s when it was left out of the fit. We haven't compared this nucleus's calculated couplings with measured ones.", "Spin–orbit coupling is left out, which can move the gradients at and beside Np. In our tests it moved some heavy elements' by next to nothing, and Bi's in Bi₂Se₃ by over half.", "The gradients are those of the magnetic state, whose order, uneven filling of the orbitals or slight distortion can give a site a gradient or an asymmetry that the structure's symmetry forbids.", "The remaining notes are on the crystal's structure and ground state.", "The ground state's moments on neptunium are the spins alone, without the orbital moments that spin–orbit coupling brings. The real moments on neptunium, and their order, may be quite different, or they may vanish.", "With spin–orbit coupling a gap in r²SCAN+U is usually too narrow, so it needn't be nearer the real one than the gap without.", "r²SCAN+U can choose the wrong magnetic order, or give one to a crystal that really has none."], "caution": "The crystal's structure or ground state is in some doubt; see the notes after the results.", "structure": {"cell": {"a": 7.265, "c": 13.804}, "sites": [["Rb", "2b", 0, 0, 0], ["Ca", "2c", "1/3", "2/3", 0.25], ["Np", "2d", "2/3", "1/3", 0.25], ["Cl", "12i", -0.0028, 0.3685, 0.6405]], "relaxed_in": "r²SCAN+U (U = 1 eV on Np)", "starting_structure": "a calculated one from the Alexandria database"}, "values": {"sites": {"Np": {"isomer_shift_mm_per_s": 29, "quadrupole_coupling_mm_per_s": null}}}, "ground_state": {"method": "r²SCAN+U", "program": "dft", "energy_above_hull_meV_per_atom": 41, "magnetic_order": "ferromagnetic", "kind_of_order_is_decided_in_this_method": false}, "notes_on_the_results": {"notes": ["At Np the calculation gives a quadrupole coupling eQVzz of +23.46 mm/s, from Vzz = +12.0 along c and η = 0, with Vzz in 10²¹ V/m².", "No quadrupole coupling is given as a value, since the f shell may be partly filled, and this calculation can't be relied on for which of its orbitals are filled.", "No hyperfine field is given, since at Np it usually comes mostly from the 5f electrons' orbital moment, which needs spin–orbit coupling.", "The remaining notes are on the crystal's structure and ground state.", "The magnetic order is undecided, since the lowest states are too close to rank with confidence. The spins lie 7.3 Å or more apart and hardly couple, so they would be paramagnetic at all but the lowest temperatures.", "The electrons with a U may settle in several states, and this is the lowest that a search found in this cell."]}, "run_times": {"this_property": ["r²SCAN single point (18 atoms, 32 k-points, spin-polarised): 1.8 min on 4 vCPUs (Intel Xeon).", "r²SCAN single point (18 atoms, 75 k-points, spin-polarised): 21 s on 16 vCPUs (Intel Xeon).", "r²SCAN single point with electric field gradients (18 atoms, 75 k-points, spin-polarised, 800 eV cutoff): 76 s on 16 vCPUs (Intel Xeon).", "Together these used 33 vCPU-minutes."]}}